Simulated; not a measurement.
{"formula": "Ca2Pb3(AsO4)3Cl", "space_group": "P6_3/m", "property": "spin–orbit splittings at the band edges", "method": {"name": "r²SCAN with spin–orbit coupling", "program": "dft", "known_error": "In our tests on 11 semiconductors with no atom heavier than tellurium, r²SCAN's split-off energies were typically 5% under the measured ones (in Carrier and Wei, arXiv:cond-mat/0403409), while its gaps are usually too narrow, and its spin splittings have had only one test against measurement (Sakano et al., arXiv:1205.3005)."}, "notes": ["The bands, and so the gap, were made self-consistent with spin–orbit coupling, with no atom moved.", "The crystal has an inversion, which with time reversal keeps every level twofold, so no band's spins are split.", "Coordinates of k are in the reciprocal axes of the conventional cell.", "The remaining notes are on the crystal's structure and ground state.", "The gap in r²SCAN is typically 20 to 30% too narrow, by our tests.", "With spin–orbit coupling a gap in r²SCAN is usually too narrow, so it needn't be nearer the real one than the gap without."], "caution": "The crystal's structure or ground state is in some doubt; see the notes after the results.", "structure": {"cell": {"a": 10.224, "c": 7.109}, "sites": [["Ca", "4f", "1/3", "2/3", 0.0067], ["Pb", "6h", 0.2612, 0.0238, 0.25], ["As", "6h", 0.4232, 0.392, 0.25], ["O", "6h", 0.1525, 0.6293, 0.25], ["O", "6h", 0.5298, 0.1455, 0.25], ["O", "12i", 0.0889, 0.3655, 0.5603], ["Cl", "2b", 0, 0, 0]], "relaxed_in": "r²SCAN", "starting_structure": "a calculated one from the Materials Project"}, "values": {"r²SCAN_gap_without_the_coupling_eV": 4.0, "r²SCAN_gap_with_the_coupling_eV": 3.58, "valence_top_at": "near k = (0, 0, 0.33)", "conduction_bottom_at": "Γ", "valence_spin_splitting_meV": 0, "valence_spin_splitting_coefficient_α_eV_Å": 0, "conduction_spin_splitting_meV": 0, "conduction_spin_splitting_coefficient_α_eV_Å": 0}, "ground_state": {"method": "r²SCAN", "program": "dft", "energy_above_hull_meV_per_atom": 0, "magnetic_order": "none"}, "notes_on_the_results": {"notes": ["Without the coupling, neither edge is a threefold level that lies clear of the other bands, so no split-off energy is given.", "The remaining notes are on the crystal's structure and ground state.", "The ground state's band edges weren't searched for again with spin–orbit coupling, so its gap with that may be too wide."]}, "run_times": {"this_property": ["r²SCAN+SOC single point with band energies (42 atoms, 36 k-points, with a search for the band edges over many further k-points): 40 s on 16 vCPUs (AMD EPYC)."]}}